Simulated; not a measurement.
{"formula": "SrYCuTeS2", "space_group": "Cmcm", "property": "relaxed structure and formation energy", "method": {"name": "r²SCAN+rVV10", "program": "dft", "known_error": "On compounds with a large volume per atom in our tests, it missed measured formation enthalpies by 0.06 eV per atom and volumes by 1.7% on average. Its competing phases and elements may have used any of our builds. Put on one zero, their energies agreed within 0.13 meV per atom in nine of ten, but about one magnetic run in fifty ended in another state."}, "notes": ["A learned potential took the relaxation's first steps, and DFT finished it. No distortion of lower symmetry was looked for, except any that an order of spins or orbitals brings, so the crystal may be unstable against one.", "The values with spin–orbit coupling rest on a further run, with no atom moved. All the others leave it out.", "The hull is built from a list of measured and predicted phases of these elements, in the same method. Most of those were relaxed by a learned potential and then loosely by DFT, which in a few left the potential's cell as it was.", "In our tests the cohesive energies of 22 transition metals missed by 0.4 eV per atom on average, and a compound carries its elements' errors in proportion.", "Our list of phases has no other structure of this formula, so none was compared.", "r²SCAN+rVV10 puts Cu's and Ag's filled d levels too high, so such a compound's gap is typically 0.6 to 1.1 eV too narrow, and can close."], "caution": "Some of these results are doubtful; see the notes after them.", "values": {"formation_energy_eV_per_atom": -1.738, "energy_above_hull_meV_per_atom": 67, "cohesive_energy_eV_per_atom": 4.92, "band_gap_eV": 0.99, "gap_is_direct": true, "least_direct_gap_eV": 0.99, "density_g_per_cm3": 4.7, "volume_Å3_per_atom": 25.4, "magnetic_order": "none", "formation_energy_with_spin_orbit_eV_per_atom": -1.735, "band_gap_with_spin_orbit_eV": 0.95, "least_direct_gap_with_spin_orbit_eV": 0.95, "dimensions_of_bonding": 3, "is_polar": false, "nearest_neighbours_Å": {"Cu–S": 2.32, "Cu–Te": 2.61, "Y–S": 2.75, "Sr–S": 3.03}, "neighbours": {"Sr": "4 S at 3.03 Å and 2 Te at 3.28 Å [SrS₄Te₂ trigonal prism]", "Y": "4 S at 2.75 Å and 2 Te at 3.06 Å [YS₄Te₂ octahedron, angles 86 to 94°]", "Cu": "2 S at 2.32 Å (107° apart) and 2 Te at 2.61 Å [CuS₂Te₂ tetrahedron, angles 100 to 112°]", "Te": "2 Cu at 2.61 Å (100° apart), 2 Y at 3.06 Å and 2 Sr at 3.28 Å", "S": "1 Cu at 2.32 Å, 2 Y at 2.75 Å and 2 Sr at 3.03 Å"}, "shortest_distances_of_other_pairs_Å": {"Sr–Cu": 3.35, "Y–Cu": 3.4}, "lowest_mixture_of_other_formulas": [{"formula": "SrY2S4", "space_group": "Pnma", "share_of_atoms": 0.583, "formation_energy_eV_per_atom": -2.484, "structure_is_from": "the Materials Project"}, {"formula": "Cu7Te4", "space_group": "P-3m1", "share_of_atoms": 0.229, "formation_energy_eV_per_atom": -0.071, "structure_is_from": "OQMD"}, {"formula": "SrTe", "space_group": "Fm-3m", "share_of_atoms": 0.167, "formation_energy_eV_per_atom": -2.04, "structure_is_from": "the Materials Project"}, {"formula": "Cu", "share_of_atoms": 0.021}], "energy_above_that_mixture_meV_per_atom": 67}, "structure": {"cell": {"a": 4.014, "b": 13.889, "c": 10.936}, "sites": [["Sr", "4c", 0, 0.2136, 0.25], ["Y", "4a", 0, 0, 0], ["Cu", "4c", 0, 0.5209, 0.25], ["Te", "4c", 0, 0.9007, 0.25], ["S", "8f", 0, 0.3796, 0.5799]], "relaxed_in": "r²SCAN+rVV10", "before_relaxation": {"source": "a calculated one from the Open Quantum Materials Database", "space_group": "Cmcm", "cell": {"a": 4.016, "b": 14.202, "c": 10.902}, "sites": [["Sr", "4c", 0, 0.2113, 0.25], ["Y", "4a", 0, 0, 0], ["Cu", "4c", 0, 0.5186, 0.25], ["Te", "4c", 0, 0.898, 0.25], ["S", "8f", 0, 0.3814, 0.5801]]}}, "notes_on_the_results": {"notes": ["In a separate calculation of its elastic constants at 0 K, a strain lowered the structure's energy, so it came out mechanically unstable. These values are for it undistorted.", "Through its 2 Te and 4 S, Sr shares faces with 2 Sr, edges with 2 Y and 3 Cu, and corners with 8 Y and 2 Cu. Through its 2 Te and 4 S, Y shares edges with 2 Sr, 2 Y and 4 Cu, and corners with 8 Sr and 2 Y (Y–Te–Y 126°). Through its 2 Te and 2 S, Cu shares edges with 3 Sr and 4 Y, and corners with 2 Sr and 2 Cu (Cu–Te–Cu 100°).", "The formation energy is relative to fcc Sr (ferromagnetic in r²SCAN+rVV10, unlike the real metal; the moments lower that metal by about 8 meV per Sr atom), hcp Y (ferromagnetic in r²SCAN+rVV10, unlike the real metal; the moments lower that metal by about 40 meV per Y atom), fcc Cu, trigonal Te and orthorhombic S₈.", "No moments survive from a start with parallel spins.", "The band gap is direct, at the zone-boundary point k = (0, 1, 0). The valence bands are as high at Γ, to within 0.01 eV. Here k is in the reciprocal axes of the conventional cell."]}, "run_times": {"relaxation_and_ground_state": ["The learned potential PET-MAD, first guess at the structure, which DFT may not use (12 atoms): 18 s on 4 vCPUs (AMD EPYC).", "r²SCAN+rVV10 single point, 3 runs (12 atoms): from 11 s (48 k-points) to 22 s (144 k-points) on 4 vCPUs (AMD EPYC), summing to 52 s.", "r²SCAN+rVV10 single point (12 atoms, 192 k-points): 9 s on 16 vCPUs (AMD EPYC).", "r²SCAN+rVV10 relaxation (12 atoms, 80 k-points, 6 steps): 13 s on 16 vCPUs (AMD EPYC).", "r²SCAN+rVV10 single point with band energies (12 atoms, 96 k-points, bands at 99 k-points): 18 s on 16 vCPUs (AMD EPYC).", "r²SCAN+rVV10 single point with band energies (12 atoms, 96 k-points, bands at 8 k-points): 17 s on 4 vCPUs (AMD EPYC).", "r²SCAN+rVV10+SOC single point with band energies (12 atoms, 48 k-points, bands at 8 k-points): 13 s on 16 vCPUs (AMD EPYC).", "Together these used 20 vCPU-minutes."]}}